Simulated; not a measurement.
{"formula": "TmPtAs", "space_group": "P6_3/mmc", "property": "band gap", "method": {"name": "HSE06, without phonons or spin–orbit coupling", "program": "our DFT code", "known_error": "In our tests HSE06 closed several narrow gaps, of up to 0.3 eV, and an optical one of 0.75 eV. A zero can also be false where the real crystal has a lower symmetry."}, "notes": ["The remaining notes are on the crystal's structure and ground state.", "Tm is calculated as trivalent, with its 4f electrons held in the core, so their moment and levels are left out. Its PAW file is pslibrary's, regenerated with an added f projector that was set by agreement with VASP.", "The ground state's values with spin–orbit coupling are our DFT code's without it, plus the changes that VASP finds in r²SCAN, since our DFT code can't add it with our PAW files that hold 4f electrons in the core."], "caution": "The crystal's structure or ground state is in some doubt; see the notes after the results.", "values": {"band_gap_eV": 0.0}, "structure": {"cell": {"a": 4.242, "c": 14.961}, "sites": [["Tm", "2a", 0, 0, 0], ["Tm", "2b", 0, 0, 0.25], ["Pt", "4f", "1/3", "2/3", 0.1376], ["As", "4f", "1/3", "2/3", 0.6148]], "relaxed_in": "r²SCAN", "starting_structure": "a calculated one from the Materials Project"}, "ground_state": {"method": "r²SCAN", "program": "our DFT code", "energy_above_hull_meV_per_atom": 29, "band_gap_eV": 0.0, "band_gap_with_spin_orbit_eV": 0.0, "magnetic_order_without_4f_moments": "none"}, "notes_on_the_results": {"notes": ["The remaining notes are on the crystal's structure and ground state.", "Learned potentials relaxed some other structures of this formula and put them higher, and DFT didn't calculate them, so one may still be lower."]}, "run_times": {"this_property": ["Our DFT code, HSE06 single point with band energies (12 atoms, 98 k-points, bands at 2 k-points): 3.7 min on 16 vCPUs (AMD EPYC)."]}}